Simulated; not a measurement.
{"formula": "CaLa4S5", "space_group": "I4/m", "property": "Bader charges", "method": {"name": "r²SCAN+rVV10, with Bader's analysis of the density", "program": "our DFT code", "known_error": "In our tests on over 100 crystals, our DFT code's and VASP's mean charges of an element differed by 0.01 e in the median, and by about 0.3 e at most, in perchlorates, where our DFT code's match a calculation with all the electrons."}, "notes": ["A Bader charge is not an oxidation state: in a salt it's usually smaller, and in an alloy it also counts how the atoms share the space.", "Our own script averages the atoms' charges, and gives any maximum of the density on a bond between two like atoms of a non-metal or metalloid to those atoms.", "Electrons between the atoms, as in an electride, count as an atom's unless the density has a maximum there."], "structure": {"cell": {"a": 9.219, "c": 5.833}, "sites": [["Ca", "2a", 0, 0, 0], ["La", "8h", 0.1988, 0.4013, 0], ["S", "2b", 0, 0, 0.5], ["S", "8h", 0.0978, 0.7085, 0]], "relaxed_in": "r²SCAN+rVV10", "starting_structure": "a calculated one from the Alexandria database"}, "values": {"mean_charges_e": {"Ca": 1.46, "La": 1.59, "S": -1.56}, "mean_basin_volumes_Å3": {"Ca": 13.5, "La": 22.5, "S": 28.8}}, "ground_state": {"method": "r²SCAN+rVV10", "program": "our DFT code", "energy_above_hull_meV_per_atom": 30, "magnetic_order": "none"}, "run_times": {"this_property": ["Our DFT code, r²SCAN+rVV10 single point with Bader charges (10 atoms, 360 k-points): 9 s on 16 vCPUs (AMD EPYC)."]}}